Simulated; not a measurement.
{"formula": "BaTe2", "space_group": "I4/mcm", "property": "barrier to an ion's migration", "of": {"ion": "Ba", "charge": 2, "mechanism": "vacancy", "path": "the easiest"}, "method": {"name": "HSE06 in a supercell, on paths from nudged elastic bands in the learned potential PET-MAD", "program": "The DFT code, with UPET 0.3.1 and ASE 3.30 for the paths", "known_error": "In our tests on 21 barriers of charged defects in insulators, nearly all of them vacancies, HSE06 missed the measured one by 0.16 eV on average and was too low in 17, where r²SCAN missed by 0.13 eV."}, "notes": ["The barrier is the least energy, above the lowest form of one isolated vacancy, at which the hops that were found join into an endless path. The energy to make the vacancy, its binding to other defects, and zero-point motion are left out.", "The potential's own figures and the size corrections come from structures that the learned potential PET-MAD relaxed and DFT didn't. The potential was trained on r²SCAN, and has no notion of charge.", "Each energy has its own size correction, for the strain between the defect and its periodic copies, which the potential finds in a cell of 288 atoms. By a sum over point charges, the charge's interaction with its copies makes the barrier too high by about 0.8 eV divided by the static permittivity, which wasn't calculated.", "HSE06 samples the supercell's whole zone with a mesh of 4 k-points.", "The search follows a limited number of forms and hops, and can miss a lower path.", "Fixed settings of the search for hops, unless a run says otherwise: BFGS relaxes the defect's forms to 0.015 eV/Å or for 150 steps, whichever comes first. Each hop is first relaxed halfway along, in up to 5 of the roomiest ways past the atoms in between. Only hops that may bear on a barrier, and a few more, get a band, by one of those ways. Another way gets one only if its middle lies below that band's top, so a lower way can be missed. A band starts with 5 to 9 images between its ends, and has springs of 1 eV/Å² and the improved tangent. FIRE moves it to 0.3 eV/Å or for 25 steps, and then, with its top image climbing and looser limits for the others, to 0.04 eV/Å or for 80 steps. A band that passes a resting place is split there. A top image that hasn't settled is then moved on its own, by BFGS. A hop is given up if its ends relax to other places, if over 0.12 eV/Å is left on its top image, or if an atom jumps over 2.2 Å between images. In a larger cell BFGS relaxes each form and saddle to 0.01 eV/Å or for 110 steps, with a saddle kept from moving along its unstable mode, or along its band if none is found. It counts as lost there if its fastest atom's distance to one of its 4 nearest neighbours changes by over 0.3 Å. Any band still running 120 minutes into the search is stopped, and so is any relaxation at 180 minutes.", "Fixed settings of the denser bands in PET-MAD: up to 12 hops that still have no saddle, and may decide the easiest path or the barrier that was asked for, get such bands from two starts, and keep the lower. Those have 7 to 35 images between their ends, whatever number the run has set, and springs of 5 eV/Å². FIRE moves them whole for up to 250 steps, and only then do their top images climb, by BFGS. They are given up 220 minutes into the search, and in this potential the search's other two limits on time are 180 minutes longer than usual.", "Fixed settings of DFT's correction of a hop: it takes up to 10 quasi-Newton steps, which start from the potential's force constants and move no atom over 0.2 Å. They end once the next is predicted to change the energy by under 0.02 eV, or 0.06 after the last that is allowed, and that change is added. A saddle whose first forces reach 0.15 eV/Å (rms) is also tested by a step off it, if any step is left. HSE06 takes its own such steps after the semilocal functional's, from that one's geometry and force constants wherever it has settled the cell.", "The values leave out spin–orbit coupling.", "The remaining notes are on the crystal's structure and ground state.", "Without spin–orbit coupling, a narrow gap in r²SCAN+rVV10 of a compound of Sb, Te, Hg or Tl can be too wide as well as too narrow."], "caution": "Some of these results are doubtful; see the notes after them.", "structure": {"cell": {"a": 7.204, "c": 8.925}, "sites": [["Ba", "4a", 0, 0, 0.25], ["Te", "8h", 0.1368, 0.6368, 0]], "relaxed_in": "r²SCAN+rVV10", "starting_structure": "a calculated one from the Materials Project"}, "values": {"barrier_eV": 0.86, "path_crosses_the_crystal": "in the ab plane", "hops_calculated_in_DFT": [{"between": "two Ba sites", "length_Å": 5.09, "direction": "along ⟨110⟩", "saddle_above_the_lowest_form_eV": 0.86}], "neighbours_of_the_moving_ion": {"at_the_limiting_saddle": "6 Te at 3.33 to 3.59 Å", "nearest_other_atom_there": "Te at 4.73 Å", "nearest_Te_there_had_they_not_moved": "2.51 to 3.66 Å", "nearest_Te_when_it_is_on_its_lattice_site": "8 at 3.58 Å"}, "size_correction_in_the_barrier_eV": 0.01, "by_the_learned_potential_alone": {"barrier_eV": 1.05, "energies_along_the_limiting_hop_without_size_correction_eV": [0.0, 0.17, 0.53, 0.83, 0.97, 1.03, 0.98, 0.84, 0.54, 0.17, 0.0], "limiting_hop_bows_by_Å": 0.0}}, "ground_state": {"method": "r²SCAN+rVV10", "program": "dft", "energy_above_hull_meV_per_atom": 0, "magnetic_order": "none"}, "notes_on_the_results": {"notes": ["The supercell has 48 atoms and repeats every 13.5 Å, with the crystal's lattice held. The vacancy is made by removing Ba²⁺, against a uniform background charge, so no polaron goes with it. The lattice is r²SCAN+rVV10's, and HSE06's own could give another barrier. Nothing is added to HSE06 for the dispersion forces that the ground state's method has. The potential has no notion of charge, so its own energies may be those of another charge.", "For comparison, r²SCAN+rVV10 by the DFT code puts the limiting saddle 0.91 eV above the same form of the vacancy, with the same correction for the cell's size, where HSE06 has 0.86.", "On the vacancy as r²SCAN+rVV10 had relaxed it, HSE06 found forces of 0.11 eV/Å (rms), and took 1 step, which moved atoms by up to 0.05 Å. On the saddle as r²SCAN+rVV10 had relaxed it, HSE06 found forces of 0.12 eV/Å (rms), and took 1 step, which moved atoms by up to 0.04 Å.", "Of 4 candidate hops, the potential has a finished band for 2. With no correction for the cell's size, it has the limiting hop's top at 1.03 eV. The lowest hop that this calculation left to the potential is one of 4.46 Å along c, with its top at 1.35 eV. Those with no finished band include one of 7.20 Å along a, whose roughly relaxed middle lies at 3.46 eV.", "HSE06's barrier was sought only for the easiest path. In the semilocal functional, the easiest path takes 0.91 eV, and joining hops into one network in all three directions takes 1.23 eV, by a calculation that rests partly on structures which only the potential relaxed.", "To the potential this lattice is squeezed, with a mean pressure of 0.7 GPa, which can shift its own values.", "In the supercell the potential has 1.03 eV for the saddle that limits its own easiest path, and on the same structures, with no atom moved, a second potential, PET-OMat, has 0.84 eV.", "The remaining notes are on the crystal's structure and ground state.", "Learned potentials relaxed some other structures of this formula and put them higher, and DFT didn't calculate them, so one may still be lower."]}, "run_times": {"this_property": ["HSE06 single point (6 atoms, 45 k-points): 8 s on 16 vCPUs (AMD EPYC).", "HSE06 single point, 4 runs (47 atoms, 4 k-points, charged cell): 45 to 74 s each on 32 vCPUs (AMD EPYC), summing to 3.9 min.", "r²SCAN+rVV10 single point, 3 runs: from 6 s (6 atoms, 45 k-points) to 45 s (47 atoms, 4 k-points, charged cell) on 4 vCPUs, summing to 94 s.", "r²SCAN+rVV10 single point, 2 runs (47 atoms, 4 k-points, charged cell): 15 s each on 16 vCPUs (AMD EPYC).", "The learned potential PET-MAD, relaxations and nudged elastic bands for a vacancy's hops, then single points of the smaller cell in PET-OMat (47 atoms, at least 2 paths, minima and saddles relaxed again with 287 atoms): 2.1 min on 16 vCPUs (AMD EPYC).", "The learned potential PET-MAD, finite-difference Hessian to precondition DFT's steps, 2 runs (47 atoms): 31 to 34 s each on 4 vCPUs (AMD EPYC).", "Together these used 3.0 vCPU-hours."]}}